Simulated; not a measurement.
{"formula": "Mn3F10", "space_group": "P-1", "property": "effective masses", "method": {"name": "r²SCAN+U without spin–orbit coupling or phonons, as the bare bands' conductivity masses, averaged over each edge's carriers at 300 K", "program": "The DFT code and BoltzTraP2 26.3.1"}, "notes": ["A carrier's mass is the harmonic mean over directions.", "The distance to the next band is the least at one k-point, among the states within 0.1 eV of the edge.", "The moments are held in their order, which a real crystal may have lost at 300 K. Another order, even of nearly the same energy, can halve or double a heavy mass.", "Values are capped at 50 mₑ. A heavier mass is only rough, and the interpolation's noise can make it far too light.", "These masses can depend strongly on the U, and with the same U two codes differed by a quarter in one of our tests. Real carriers in such a crystal may hop as small polarons, which are left out.", "The remaining notes are on the crystal's structure and ground state.", "In our tests on five chlorides and bromides, the gap in r²SCAN with a U was up to 1.5 eV too narrow. We have tested no fluoride, whose gap may be several eV too narrow.", "r²SCAN+U can choose the wrong magnetic order, or give one to a crystal that really has none."], "caution": "Some of these results are doubtful; see the notes after them.", "values": {"electron_mass_mₑ": 5.7, "electron_masses_by_direction_mₑ": {"at 19° from c": 2.5, "along a": 8.5, "normal to the ac plane": "over 50"}, "electron_density_of_states_mass_mₑ": 4.7, "effective_density_of_conduction_states_at_300_K_per_cm3": 2.5e+20, "distance_to_the_next_conduction_band_of_its_spin_eV": 0.27, "hole_mass_mₑ": 0.77, "hole_masses_by_direction_mₑ": {"at 16° from [101]": 0.48, "at 4° from a": 0.56, "normal to the ac plane": "over 50"}, "hole_density_of_states_mass_mₑ": 1.3, "effective_density_of_valence_states_at_300_K_per_cm3": 3.9e+19, "distance_to_the_next_valence_band_of_its_spin_eV": 1.37}, "structure": {"cell": {"a": 6.231, "b": 7.494, "c": 9.498, "alpha": 111.33, "beta": 108.66, "gamma": 92.2}, "sites": [["Mn", "2i", 0.0688, 0.4845, 0.662], ["Mn", "2i", 0.1933, 0.0288, 0.8817], ["Mn", "2i", 0.2547, 0.9845, 0.4941], ["F", "1a", 0, 0, 0], ["F", "1d", 0.5, 0, 0], ["F", "2i", 0.0081, 0.2057, 0.5456], ["F", "2i", 0.0945, 0.5471, 0.2318], ["F", "2i", 0.1142, 0.9648, 0.2867], ["F", "2i", 0.1149, 0.7472, 0.759], ["F", "2i", 0.1952, 0.507, 0.508], ["F", "2i", 0.2519, 0.2767, 0.9776], ["F", "2i", 0.3314, 0.0245, 0.7079], ["F", "2i", 0.3284, 0.4686, 0.7847], ["F", "2i", 0.5123, 0.8223, 0.4625]], "relaxed_in": "r²SCAN+U (U = 1.7 eV on Mn)", "starting_structure": "a calculated one from the Materials Project"}, "ground_state": {"method": "r²SCAN+U", "program": "dft", "energy_above_hull_meV_per_atom": 89, "magnetic_order": "antiferromagnetic"}, "notes_on_the_results": {"notes": ["Electrons: 2.47 mₑ at 19° from c, 8.46 along a and 890 normal to the ac plane, with a harmonic mean of 5.73. Their density-of-states mass, with all bands and valleys, is 4.65 mₑ. At the edge's own wavevector, the next band of its spin lies 0.43 eV higher. Among the states within 0.1 eV of the edge, that vertical distance falls to about 0.27 eV.", "Holes: 0.48 mₑ at 16° from [101], 0.56 at 4° from a and over 100000 normal to the ac plane, with a harmonic mean of 0.77. Their density-of-states mass, with all bands and valleys, is 1.34 mₑ. At the edge's own wavevector, the next band of its spin lies 1.48 eV lower. Among the states within 0.1 eV of the edge, that vertical distance falls to about 1.37 eV.", "The gap of these bands, 0.33 eV, is well under HSE06's, 1.68, but HSE06 can overstate the gaps of such compounds, so either may be the nearer.", "The real crystal may be a metal, without these band edges.", "The magnetic cell is twice as large as the crystal's primitive cell. That folds the bands, so the next band can be the same one, brought from another wavevector."], "on_the_method": {"known_error": "We have no test on magnets or on bands as narrow as its electrons', whose masses depend strongly on the functional and the U, and whose real carriers often hop as small polarons."}}, "run_times": {"this_property": ["r²SCAN+U single point with band energies, 9 runs (52 atoms, 56 k-points, spin-polarised): from 57 s (bands at 1 k-point) to 4.3 min (bands at 219 k-points) on 16 vCPUs (AMD EPYC), summing to 29 min.", "BoltzTraP2, band interpolation and Boltzmann transport (52 atoms, 8 bands, 490 irreducible k-points): 5 s on 4 vCPUs (AMD EPYC).", "Together these used 7.7 vCPU-hours."]}}